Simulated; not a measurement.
{"formula": "Li2WO4", "space_group": "C2/c", "property": "band gap under pressure", "method": {"name": "r²SCAN, from cells of slightly less and more volume with the shape and atoms relaxed, at 0 K", "program": "dft", "known_error": "In our tests of r²SCAN on nine mostly stiff crystals without moments, the gap's dE/d ln V was on average 1.0 eV from the measured one and its dE/dP 7 meV per GPa, though a soft crystal's error per GPa can be many times that."}, "notes": ["The slopes leave out spin–orbit coupling, which can change them.", "The remaining notes are on the crystal's structure and ground state.", "A real form can lie above another if it is made at high pressure or temperature. DFT can also misrank two forms, as r²SCAN puts rutile above anatase, and hcp Co above bcc.", "In a wide-gap oxide of Ti, V, Nb, Ta, Mo or W, the gap in r²SCAN is typically 0 to 15% below the measured edge of absorption, by our tests."], "caution": "The crystal's structure or ground state is in some doubt; see the notes after the results.", "values": {"gap_slope_with_pressure_meV_per_GPa": 27.4, "gap_slope_with_log_volume_eV": -2.16, "least_direct_gap_slope_with_log_volume_eV": -2.38, "hydrostatic_bulk_modulus_GPa": 78.8}, "structure": {"cell": {"a": 9.755, "b": 5.917, "c": 4.986, "beta": 91.23}, "sites": [["Li", "8f", 0.1982, 0.1492, 0.2572], ["W", "4e", 0, 0.6732, 0.25], ["O", "8f", 0.1073, 0.3994, 0.0616], ["O", "8f", 0.1273, 0.1417, 0.6212]], "relaxed_in": "r²SCAN", "starting_structure": "a measured one from the Crystallography Open Database"}, "ground_state": {"method": "r²SCAN", "program": "dft", "energy_above_hull_meV_per_atom": 7, "band_gap_eV": 4.17, "band_gap_with_spin_orbit_eV": 4.14, "magnetic_order": "none"}, "notes_on_the_results": {"notes": ["With 2% less and more volume (steps of 0.02 in ln V), and the shape and atoms relaxed, the pressure changes by +1.67 and −1.49 GPa, which is a bulk modulus of 78.8 GPa. Each 1% of volume changes a by 0.38%, b by 0.32% and c by 0.30%, and the angles too.", "The r²SCAN gap changes by +43 meV when squeezed and by −44 meV when stretched, so dE/d ln V is −2.16 eV and dE/dP is 27.4 meV per GPa.", "The least direct gap changes by +48 meV when squeezed and by −47 meV when stretched, so its dE/d ln V is −2.38 eV and its dE/dP is 30.2 meV per GPa.", "The remaining notes are on the crystal's structure and ground state.", "The crystal lies 7 meV per atom above another structure of this formula, a measured one (COD 2310515) in space group R-3."]}, "run_times": {"this_property": ["r²SCAN relaxation in a fixed cell, 7 runs (14 atoms, 256 k-points): from 9 s (1 step) to 17 s (6 steps) on 16 vCPUs (AMD EPYC), summing to 97 s.", "r²SCAN single point with band energies, 3 runs (14 atoms, bands at 69 k-points): from 10 s to 12 s (both of those: 72 k-points) on 4 vCPUs (AMD EPYC), summing to 33 s.", "Together these used 28 vCPU-minutes."]}}